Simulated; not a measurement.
{"material": "amorphous Al₆₆La₂₂Y₁₂ oxide", "nominal_atomic_percent": {"Al": 26.4, "La": 8.8, "O": 60.0, "Y": 4.8}, "how_its_cells_were_made": "The learned potential PET-MAD-S 1.6 cooled 6 melts of about 100 atoms (starting temperature 3400 to 4000 K) at 75 to 89 K/ps, with its pressure corrected to DFT's, to 45% of their starting temperature, and then to 300 K in a few ps. VASP, in r²SCAN+rVV10 without spin, then relaxed each glass's atoms and volume at 0 K. Springs kept the hot anions from pairing. So fast a quench leaves more disorder than a real glass has, and the composition may really crystallise or unmix.", "cell": "Number 1 of 6. One cell's values scatter about the glass's.", "atoms_in_the_cell": {"Al": 26, "La": 9, "O": 60, "Y": 5}, "structure": {"method": "A learned potential's quench, last relaxed in r²SCAN+rVV10 by our DFT code.", "cubic_cell_side_angstrom": 10.802, "positions_angstrom": {"Al": [[2.17, 7.03, 3.71], [2.39, 6.91, 8.04], [2.7, 4.77, 5.59], [9.19, 6.81, 0.58], [1.95, 3.95, 8.89], [4.6, 5.51, 7.81], [4.12, 4.69, 2.91], [3.77, 9.13, 1.81], [1.45, 0.17, 0.48], [9.33, 0.66, 0.43], [6.6, 0.87, 9.46], [5.93, 4.39, 5.46], [7.06, 10.25, 6.47], [1.82, 0.89, 8.25], [9.86, 10.64, 7.27], [5.98, 6.95, 1.46], [8.22, 9.04, 9.89], [4.87, 0.23, 3.96], [10.17, 5.41, 9.02], [9.22, 2.34, 2.9], [7.17, 3.79, 7.98], [6.24, 2.77, 2.71], [9.84, 10.67, 4.58], [0.19, 3.27, 0.48], [10.57, 5.15, 2.96], [0.47, 7.2, 6.2]], "La": [[5.21, 7.86, 5.02], [10.23, 3.38, 6.26], [8.58, 7.0, 4.5], [1.64, 1.96, 3.43], [3.74, 2.24, 0.33], [7.74, 3.95, 0.23], [2.22, 6.26, 0.46], [4.57, 9.21, 9.21], [4.54, 1.6, 6.76]], "O": [[3.18, 5.22, 8.77], [2.42, 8.06, 2.23], [1.74, 3.35, 5.38], [10.66, 10.27, 0.61], [0.22, 7.54, 0.55], [6.03, 1.08, 3.01], [9.54, 6.49, 2.37], [5.02, 0.59, 10.13], [4.86, 9.55, 3.1], [0.34, 4.01, 8.27], [2.97, 10.6, 1.28], [6.66, 7.61, 2.99], [7.21, 8.52, 6.26], [5.45, 3.89, 3.86], [8.76, 0.86, 2.06], [1.41, 5.67, 2.7], [6.28, 0.17, 7.88], [0.28, 1.11, 7.46], [8.89, 9.43, 3.66], [6.91, 2.56, 9.17], [8.54, 0.34, 6.19], [0.54, 7.54, 4.44], [9.9, 4.87, 4.55], [5.72, 3.11, 1.08], [9.99, 4.96, 10.79], [0.69, 10.49, 3.66], [1.72, 10.63, 9.61], [1.77, 5.95, 6.47], [4.59, 5.85, 1.71], [0.86, 6.39, 8.98], [3.43, 5.69, 4.24], [6.66, 5.94, 5.67], [6.74, 3.16, 6.4], [5.05, 8.39, 0.76], [4.32, 4.39, 6.39], [3.03, 0.01, 7.28], [5.67, 10.57, 5.44], [1.28, 1.81, 0.97], [1.41, 8.3, 7.28], [9.65, 6.81, 6.68], [6.78, 8.44, 9.12], [10.56, 9.74, 5.94], [9.65, 2.27, 10.66], [6.15, 5.17, 8.44], [7.37, 6.18, 0.64], [7.86, 3.38, 2.69], [9.16, 7.14, 9.52], [1.73, 3.97, 10.64], [8.67, 4.66, 8.2], [2.75, 2.39, 8.55], [9.95, 1.71, 4.37], [3.41, 0.87, 4.65], [4.21, 7.17, 7.42], [2.73, 7.91, 9.62], [3.27, 3.27, 2.41], [10.52, 3.47, 2.25], [7.82, 0.02, 10.45], [8.51, 8.61, 0.82], [9.44, 9.72, 8.69], [3.03, 8.22, 4.79]], "Y": [[10.74, 8.72, 2.37], [7.22, 9.81, 2.25], [1.92, 9.83, 5.55], [0.46, 8.57, 9.43], [7.67, 6.9, 7.8]]}}, "density": {"method": "The volume that VASP's r²SCAN+rVV10 gave after the learned potential's quench.", "known_error": "It was 4% from the measured density (root mean square) in 45 oxide glasses and dense films.", "g_per_cm3": 4.42}, "thermal_conductivity": {"method": "Calculated by the harmonic theory of Allen and Feldman, in r²SCAN+rVV10 without spin, by our plane-wave PAW DFT code. That relaxed the cell's atoms again at its volume, to 0.003 eV/Å, and found its force constants by perturbation theory, at 500 eV and Γ. They were interpolated to 4×4×4 wavevectors, with the long-ranged forces of the Born charges. A mode's diffusivity sums its couplings to the others by the heat flux, and we gave that sum's delta function a Gaussian's standard deviation of 1.3 meV, which is four spacings of the lower half of the modes. The modes have Bose–Einstein statistics, and the structure is frozen at every temperature. Anharmonicity, the long free paths of sound waves, any electrons' heat and a film's interfaces are left out.", "known_error": "It usually reads low, and it failed its check on films. For about 55 bulk oxide glasses at room temperature, it gave a median 0.8 of the measured value, and 0.65 to 1.1 for eight in ten. About a quarter of those were measured as diffusivities, which we multiplied by our own heat capacities. For 19 oxide and nitride films the median was 0.8 too, but that range was 0.5 to 1.6, and it predicted the changes between one laboratory's films no better than assuming none. In–Zn and In–Ga–Zn oxides read 0.45 to 0.75, and no oxide of Hf or Zr could be checked. Other temperatures are nearly unchecked, and the cold values can be much lower still, as Si₃N₄'s was at 100 K.", "at_300_k_w_per_m_k": 0.941, "along_x_y_and_z_at_300_k_w_per_m_k": [0.971, 0.934, 0.918], "by_temperature_w_per_m_k": {"100 K": 0.416, "150 K": 0.613, "200 K": 0.759, "250 K": 0.865, "300 K": 0.941, "400 K": 1.04, "500 K": 1.09, "600 K": 1.13}}, "dielectric_response": {"method": "Perturbation theory in r²SCAN+rVV10 by our DFT code, on a shifted 2×2×2 mesh, with the ions' part from the harmonic modes at Γ. One soft mode can dominate that part in a cell.", "known_error": "These weren't themselves checked against measurements. In 356 oxide cells both constants were a median 2% above those of a method in VASP, whose static constant erred by about 25% against measured oxides. That one was 1.6 to 1.8 times too high for five of nine films with much La or Zr, and only 0.4 to 0.6 of the four highest measured constants, those of Nb₂O₅, SrTa₂O₆, LaLuO₃ and a bismuth borate.", "electronic_dielectric_constant": 3.34, "static_dielectric_constant": 13.3, "mean_born_charges_e": {"Al": 2.71, "La": 4.0, "O": -2.08, "Y": 3.65}}, "run_times": ["r²SCAN+rVV10 relaxation, perturbation theory with a field and Allen–Feldman sums in our DFT code (100 atoms): 469 s on 16 vCPUs (AMD EPYC)."]}